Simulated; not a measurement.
{"property": "core-level binding energies and their shifts (XPS)", "surface": "bare β-Ga₂O₃(010)", "species": "Mo(CO)6 (hexacarbonylmolybdenum), adsorbed whole. 1 of its C is bonded to 1 O of the surface; its Mo is bonded to 1 Ga of the surface; 2 of its O are each bonded to 1 Ga of the surface.", "structure_from": "r²SCAN+rVV10 in our DFT code relaxed it, after a search with a learned potential. It's the lowest structure found in which the adsorbate stays whole, and its reactions, which may lead lower, weren't searched for. In that functional it lies at -1.72 eV from the clean slab and the free adsorbate.", "series": ["Core levels after adsorption of compounds of Mo on bare β-Ga₂O₃(010), changing the ligands", "Core levels after adsorption of Mo(CO)6 on bare oxides, changing the oxide", "Core levels after adsorption of Mo(CO)6 on β-Ga₂O₃(010), changing how the surface is ended"], "slab": "The slab was cut from the bulk crystal, with 6 planes, of which the lowest 2 are held. Its back is bare and relaxed. Here its cell has 48 Ga, 78 O, Mo and 6 C in all, on 1.37 nm², which makes 0.73 of the added species per nm². The clean face is metastable, as a rearranged form of a slab of 120 atoms lies about 1.2 eV lower in r²SCAN+rVV10.", "definition": "A binding energy is the energy that takes one electron out of that atom's core shell, with the other electrons relaxed and the nuclei held, as in the main line of an X-ray photoelectron spectrum (XPS). It counts from the clean face's vacuum level, with the substrate's own lines held where they are on the clean face, as spectra are aligned in practice. A measured spectrum counts from the sample's Fermi level, and so lies several eV lower, so it's the distances between the lines here, the substrate's included, that compare with one. A shift is this line less the other, so that a positive one is a higher binding energy. Its initial-state part is the change in the depth of the shell's Kohn–Sham level without a hole, and its final-state part is the rest, which is negative where the hole is better screened. Satellites, multiplets and vibrations are left out.", "method": "Plane-wave PAW DFT in VASP 6.6.1, in r²SCAN, HSE06 and PBEsol, all on that one structure, with a cutoff of 450 eV, real-space projectors, Gaussian smearing of 0.05 eV, the Γ point, and the Coulomb kernel cut off across the vacuum. The PAW files are Ga_d, O, Mo_sv and C. Each energy is the difference of two self-consistent total energies, with and without the hole (ΔSCF). The hole is spherical and has no spin, and the rest of the core is frozen. The runs have no spin. The electron leaves the slab. Our own classical correction turns the thin slab, with a hole in every cell, into a thick solid with one hole. It treats the hole as a charge in a layered dielectric (after Komsa and Pasquarello, Phys. Rev. Lett. 110, 095505, 2013), whose permittivity is the slab's own answer to a field in r²SCAN. With a hole the bands' fillings are held, with few or no empty bands, so VASP's warnings of too few bands and of their order are expected. The energy is minimised until a step gains under 3 meV, or for at most 16 steps (twice, if those still gain over 30), in PBEsol from the ground state's orbitals, and then in each other functional from the last one's. That aims at the state which grows out of the ground state, though where the hole pulls an empty level down, electrons can drift into it. Charges are Bader's, from critic2, and count the hole's own. They're only a rough guide to a shift, since a hole makes its atom's basin swell, and the border between two atoms of one element moves easily. So a species' gain of Bader electrons overstates what the hole draws from the slab, most of all where its atom is bonded to the surface. A bond here is a distance within about 0.4 Å of the sum of two covalent radii.", "scale": "", "known_errors": "Our lab check was on OH, water and small molecules on oxides, half of them on TiO₂. r²SCAN missed 14 measured shifts between two lines of one element in one sample by 0.30 eV on average, or 11% of their mean size (HSE06 by 0.31 eV and PBEsol by 0.29 eV), and by 1.1 at most, and had the right sign in 14 of the 14 of 0.2 eV or more. It missed 4 distances between lines of unlike elements by 0.34 eV on average, or 0.16% (HSE06 by 0.26 eV and PBEsol by 0.53 eV), and by 0.5 at most. That met our own marks. It had no case like this one, with such a species on this sort of substrate, so these values' errors may be larger. A transition metal's own line in a compound is less sure: r²SCAN missed 6 measured shifts of Ti, Cr, Fe and Co between gases by 0.45 eV on average, or 18% (HSE06 by 0.30 eV). The scale of Mo and Ga is set in a metallic crystal, and carries over to other materials less well. On such scales r²SCAN's binding energies of gases were off from measurements by -0.1 to +0.1 eV for Sn, -1.2 to -0.3 eV for Ti, -1.1 to -0.3 eV for Cr, +0.3 to +0.4 eV for Fe and +0.2 to +0.9 eV for Co (at most 0.3%), and no other element was tested. A distance between such a line and another element's has that error too, and shifts between like compounds should be surer. On the molecules by which we chose the PAW files, r²SCAN's shifts differed on average from those of all-electron PySCF, whose whole core relaxes, by 0.17 eV for Mo (3%; 4 molecules; 0.04 eV in the final-state part alone), 0.03 eV for O (2%; 8 molecules; 0.05 eV in the final-state part alone), 0.05 eV for C (1%; 10 molecules; 0.03 eV in the final-state part alone) and 0.04 eV for Ga (2%; 4 molecules; 0.29 eV in the final-state part alone). In tests on a few insulators and semiconductors, a line moved by 0.03 eV on average and 0.16 at most with the holes twice as far apart, at the same coverage (21 holes, in PBEsol); by 0.03 eV on average and 0.10 at most with a thicker slab (9 holes, in PBEsol); by 0.01 eV on average and 0.08 at most with a finer k-mesh (15 holes, in PBEsol); by 0.03 eV on average and 0.13 at most with a cutoff of 600 eV and exact projectors (9 holes, in r²SCAN). Between our thin slabs of one compound, the distance of the substrate's own lines from each other varies by up to about 0.4 eV (0.7 in SrTiO₃). No shift of a surface species from a free molecule was checked against measurements, and such a one also has the error of the face's vacuum level. The lines are for this coverage, and include the field of the species in the other cells. In three PBEsol tests outside metals, a quarter of the coverage moved a line by 0.14 to 0.37 eV, or 14 to 27% of the species' change to the vacuum level. A line also depends on its structure: bonds 0.02 Å shorter moved one molecule's Hf 4f by 0.22 eV.", "substrate": {"about": "Its own lines are of a hole on one atom near the clean slab's middle, which is only 4 Å under its outermost atoms, moved by their initial-state shifts to the mean of that element's atoms there.", "binding_energy_eV": {"Ga 2p3/2": {"r²SCAN": 1123.11, "HSE06": 1123.21, "PBEsol": 1122.89}, "O 1s": {"r²SCAN": 536.34, "HSE06": 536.29, "PBEsol": 536.42}}, "standard_deviation_of_those_atoms'_levels_in_r²SCAN_eV": {"Ga": 0.11, "O": 0.21}, "electronic_permittivity_in_the_slab's_middle_in_r²SCAN": 3.9, "change_of_the_vacuum_level_from_the_clean_face's_in_r²SCAN_eV": -0.73}, "lines": [{"line": "Mo 3d5/2", "atom": "Mo1", "which_is": "Mo in Mo(CO)6, bonded to 6 C, and to Ga of the surface", "atoms_like_it_with_itself": 1, "bond_lengths_ang": {"C": [1.98, 2.04, 2.04, 2.09, 2.11, 2.25], "surface Ga": [2.73]}, "height_over_the_clean_face's_outermost_heavy_atom_ang": 2.7, "binding_energy_eV": {"r²SCAN": 234.93, "HSE06": 235.07, "PBEsol": 234.77}, "shifts": [{"from": "free Mo(CO)6's Mo bonded to 6 C", "eV": {"r²SCAN": 0.09, "HSE06": 0.23, "PBEsol": -0.02}, "initial-state_part_in_r²SCAN_eV": 1.21, "final-state_part_in_r²SCAN_eV": -1.12}], "in_r²SCAN": {"bader_charge_without_and_with_the_hole_e": [1.34, 1.02], "species'_gain_of_bader_electrons_with_the_hole": 0.29, "correction_for_the_hole's_images_already_included_eV": 2.6}}, {"line": "O 1s", "atom": "O2", "which_is": "O in Mo(CO)6, bonded to C, and to Ga of the surface", "atoms_like_it_with_itself": 1, "bond_lengths_ang": {"C": [1.25], "surface Ga": [1.98]}, "height_over_the_clean_face's_outermost_heavy_atom_ang": 1.2, "binding_energy_eV": {"r²SCAN": 538.15, "HSE06": 538.13, "PBEsol": 538.16}, "shifts": [{"from": "the substrate's own line", "eV": {"r²SCAN": 1.81, "HSE06": 1.84, "PBEsol": 1.74}, "initial-state_part_in_r²SCAN_eV": 1.47, "final-state_part_in_r²SCAN_eV": 0.34}, {"from": "free Mo(CO)6's O bonded to C", "eV": {"r²SCAN": -1.63, "HSE06": -1.66, "PBEsol": -1.63}, "initial-state_part_in_r²SCAN_eV": -0.63, "final-state_part_in_r²SCAN_eV": -1.0}], "in_r²SCAN": {"bader_charge_without_and_with_the_hole_e": [-1.24, -0.75], "species'_gain_of_bader_electrons_with_the_hole": 0.29, "correction_for_the_hole's_images_already_included_eV": 2.46}}, {"line": "O 1s", "atom": "O3", "which_is": "O in Mo(CO)6, bonded to C, and to Ga of the surface", "atoms_like_it_with_itself": 1, "bond_lengths_ang": {"C": [1.17], "surface Ga": [2.17]}, "height_over_the_clean_face's_outermost_heavy_atom_ang": 1.6, "binding_energy_eV": {"r²SCAN": 539.6, "HSE06": 539.59, "PBEsol": 539.55}, "shifts": [{"from": "the substrate's own line", "eV": {"r²SCAN": 3.26, "HSE06": 3.3, "PBEsol": 3.12}, "initial-state_part_in_r²SCAN_eV": 3.18, "final-state_part_in_r²SCAN_eV": 0.08}, {"from": "free Mo(CO)6's O bonded to C", "eV": {"r²SCAN": -0.19, "HSE06": -0.2, "PBEsol": -0.25}, "initial-state_part_in_r²SCAN_eV": 1.08, "final-state_part_in_r²SCAN_eV": -1.27}], "in_r²SCAN": {"bader_charge_without_and_with_the_hole_e": [-1.19, -0.73], "species'_gain_of_bader_electrons_with_the_hole": 0.25, "correction_for_the_hole's_images_already_included_eV": 2.54}}, {"line": "C 1s", "atom": "C4", "which_is": "C in Mo(CO)6, bonded to O and Mo, and to O of the surface", "atoms_like_it_with_itself": 1, "bond_lengths_ang": {"O": [1.25], "Mo": [2.25], "surface O": [1.34]}, "height_over_the_clean_face's_outermost_heavy_atom_ang": 1.1, "doubt": "Its energy was slow to settle, probably as electrons drifted into a level that the hole pulls down. So every functional's value may include some or all of that transfer, and a measured line may be split, or lie higher. ", "binding_energy_eV": {"r²SCAN": 293.85, "HSE06": 294.2, "PBEsol": 293.78}, "shifts": [{"from": "free Mo(CO)6's C bonded to O and Mo", "eV": {"r²SCAN": 0.45, "HSE06": 0.44, "PBEsol": 0.38}, "initial-state_part_in_r²SCAN_eV": 1.89, "final-state_part_in_r²SCAN_eV": -1.44}], "in_r²SCAN": {"bader_charge_without_and_with_the_hole_e": [1.23, 0.35], "species'_gain_of_bader_electrons_with_the_hole": 0.8, "correction_for_the_hole's_images_already_included_eV": 2.48}}, {"line": "O 1s", "atom": "O5", "which_is": "O in Mo(CO)6, bonded to C", "atoms_like_it_with_itself": 3, "bond_lengths_ang": {"C": [1.14]}, "height_over_the_clean_face's_outermost_heavy_atom_ang": 2.5, "binding_energy_eV": {"r²SCAN": 539.61, "HSE06": 539.69, "PBEsol": 539.53}, "shifts": [{"from": "the substrate's own line", "eV": {"r²SCAN": 3.27, "HSE06": 3.4, "PBEsol": 3.11}, "initial-state_part_in_r²SCAN_eV": 2.91, "final-state_part_in_r²SCAN_eV": 0.36}, {"from": "free Mo(CO)6's O bonded to C", "eV": {"r²SCAN": -0.17, "HSE06": -0.1, "PBEsol": -0.26}, "initial-state_part_in_r²SCAN_eV": 0.81, "final-state_part_in_r²SCAN_eV": -0.98}], "in_r²SCAN": {"bader_charge_without_and_with_the_hole_e": [-1.12, -0.68], "species'_gain_of_bader_electrons_with_the_hole": 0.21, "range_of_the_like_atoms'_initial-state_shifts_from_this_one_eV": [-0.04, 0.19], "correction_for_the_hole's_images_already_included_eV": 2.61}}, {"line": "O 1s", "atom": "O6", "which_is": "O in Mo(CO)6, bonded to C", "atoms_like_it_with_itself": 1, "bond_lengths_ang": {"C": [1.13]}, "height_over_the_clean_face's_outermost_heavy_atom_ang": 4.6, "doubt": "Its energy was slow to settle, probably as electrons drifted into a level that the hole pulls down. So every functional's value may include some or all of that transfer, and a measured line may be split, or lie higher. ", "binding_energy_eV": {"r²SCAN": 540.41, "HSE06": 540.58, "PBEsol": 540.27}, "shifts": [{"from": "the substrate's own line", "eV": {"r²SCAN": 4.07, "HSE06": 4.29, "PBEsol": 3.85}, "initial-state_part_in_r²SCAN_eV": 3.66, "final-state_part_in_r²SCAN_eV": 0.41}, {"from": "free Mo(CO)6's O bonded to C", "eV": {"r²SCAN": 0.63, "HSE06": 0.79, "PBEsol": 0.48}, "initial-state_part_in_r²SCAN_eV": 1.56, "final-state_part_in_r²SCAN_eV": -0.93}], "in_r²SCAN": {"bader_charge_without_and_with_the_hole_e": [-1.1, -0.66], "species'_gain_of_bader_electrons_with_the_hole": 0.27, "correction_for_the_hole's_images_already_included_eV": 2.66}}, {"line": "C 1s", "atom": "C7", "which_is": "C in Mo(CO)6, bonded to O and Mo", "atoms_like_it_with_itself": 5, "bond_lengths_ang": {"O": [1.14], "Mo": [2.04]}, "height_over_the_clean_face's_outermost_heavy_atom_ang": 4.4, "doubt": "Its energy was slow to settle, probably as electrons drifted into a level that the hole pulls down. So every functional's value may include some or all of that transfer, and a measured line may be split, or lie higher. ", "binding_energy_eV": {"r²SCAN": 293.39, "HSE06": 293.87, "PBEsol": 293.3}, "shifts": [{"from": "free Mo(CO)6's C bonded to O and Mo", "eV": {"r²SCAN": -0.01, "HSE06": 0.1, "PBEsol": -0.1}, "initial-state_part_in_r²SCAN_eV": 1.1, "final-state_part_in_r²SCAN_eV": -1.11}], "in_r²SCAN": {"bader_charge_without_and_with_the_hole_e": [0.92, 0.36], "species'_gain_of_bader_electrons_with_the_hole": 0.29, "range_of_the_like_atoms'_initial-state_shifts_from_this_one_eV": [-0.32, 0.35], "correction_for_the_hole's_images_already_included_eV": 2.65}}, {"line": "Ga 2p3/2", "atom": "Ga8", "which_is": "surface Ga bonded to 3 O, and to Mo of the species", "atoms_like_it_with_itself": 1, "bond_lengths_ang": {"O": [1.8, 1.82, 1.98], "species Mo": [2.73]}, "height_over_the_clean_face's_outermost_heavy_atom_ang": 0.0, "binding_energy_eV": {"r²SCAN": 1123.89, "HSE06": 1123.99, "PBEsol": 1123.67}, "shifts": [{"from": "the substrate's own line", "eV": {"r²SCAN": 0.78, "HSE06": 0.78, "PBEsol": 0.78}, "initial-state_part_in_r²SCAN_eV": 1.33, "final-state_part_in_r²SCAN_eV": -0.55}], "in_r²SCAN": {"bader_charge_without_and_with_the_hole_e": [1.63, 1.8], "correction_for_the_hole's_images_already_included_eV": 2.42}}, {"line": "O 1s", "atom": "O9", "which_is": "surface O bonded to 2 Ga, and to C of the species", "atoms_like_it_with_itself": 1, "bond_lengths_ang": {"Ga": [1.98, 2.1], "species C": [1.34]}, "height_over_the_clean_face's_outermost_heavy_atom_ang": 0.1, "binding_energy_eV": {"r²SCAN": 538.34, "HSE06": 538.32, "PBEsol": 538.36}, "shifts": [{"from": "the substrate's own line", "eV": {"r²SCAN": 1.99, "HSE06": 2.03, "PBEsol": 1.93}, "initial-state_part_in_r²SCAN_eV": 2.07, "final-state_part_in_r²SCAN_eV": -0.08}], "in_r²SCAN": {"bader_charge_without_and_with_the_hole_e": [-1.22, -0.76], "correction_for_the_hole's_images_already_included_eV": 2.42}}, {"line": "Ga 2p3/2", "atom": "Ga10", "which_is": "surface Ga bonded to 3 O, and to O of the species", "atoms_like_it_with_itself": 2, "bond_lengths_ang": {"O": [1.76, 1.81, 1.86], "species O": [1.98]}, "height_over_the_clean_face's_outermost_heavy_atom_ang": -0.2, "binding_energy_eV": {"r²SCAN": 1123.08, "HSE06": 1123.16, "PBEsol": 1122.91}, "shifts": [{"from": "the substrate's own line", "eV": {"r²SCAN": -0.03, "HSE06": -0.06, "PBEsol": 0.01}, "initial-state_part_in_r²SCAN_eV": 0.01, "final-state_part_in_r²SCAN_eV": -0.04}], "in_r²SCAN": {"bader_charge_without_and_with_the_hole_e": [1.89, 2.28], "range_of_the_like_atoms'_initial-state_shifts_from_this_one_eV": [0.0, 0.32], "correction_for_the_hole's_images_already_included_eV": 2.31}}], "agreement_of_the_functionals": {"shifts_whose_sign_they_agree_on": 11, "shifts_whose_sign_they_disagree_on": 0, "other_shifts_within_0.1_eV_of_zero_in_one_or_more": 3, "their_mean_span": "0.16 eV, or 12% of the shifts' mean size"}, "clean_face's_top_atoms'_binding_energies_in_r²SCAN_eV": ["O bonded to 2 Ga, 0.0 Å deep: 535.48", "Ga bonded to 3 O, 0.4 Å deep: 1123.61", "O bonded to 3 Ga, 0.0 Å deep: 536.66", "Ga bonded to 4 O, 0.4 Å deep: 1123.31", "Ga bonded to 6 O, 1.5 Å deep: 1123.10", "O bonded to 4 Ga, 1.7 Å deep: 536.50", "Ga bonded to 4 O, 1.5 Å deep: 1122.93", "O bonded to 3 Ga, 1.7 Å deep: 536.18"], "structure": {"about": "In Å, with z along the outward normal. The atoms with lines are numbered, and the rest of the species and the slab's nearest atoms follow.", "cell_ang": [[11.595, 0.0, 0.0], [-2.913, 11.854, 0.0], [0.0, 0.0, 24.0]], "atoms": ["Mo1 0.00 0.00 0.00", "O2 2.68 -0.44 -1.48", "O3 -2.82 -0.85 -1.09", "C4 1.64 0.24 -1.53", "O5 -0.63 3.12 -0.15", "O6 2.54 0.54 1.94", "C7 -1.07 -0.12 1.74", "Ga8 -0.45 0.45 -2.65", "O9 1.43 1.07 -2.56", "Ga10 2.72 -1.85 -2.87", "C 1.66 0.36 1.25", "C 0.43 -2.05 0.02", "O 0.61 -3.16 0.14", "C -0.40 2.00 -0.08", "C -1.75 -0.50 -0.78", "O -1.67 -0.17 2.70", "O 1.14 -2.61 -2.72", "O -1.74 1.70 -2.77", "O 4.21 -2.87 -2.73", "O -0.28 -0.56 -4.16", "O 2.79 -0.65 -4.28", "Ga 2.67 1.25 -4.25", "Ga -3.13 -1.99 -2.92", "O 4.05 1.71 -2.71", "O -1.58 -2.91 -2.70", "Ga 2.70 -1.64 -5.85", "O 2.68 3.22 -4.26", "O -4.73 -2.62 -2.68", "Ga -0.03 -2.53 -4.13", "O -2.98 -0.66 -4.20", "Ga -0.23 0.41 -5.77", "O 1.39 1.27 -5.70", "O 2.77 -4.57 -4.43", "Ga -1.62 3.53 -3.10", "O -4.38 1.39 -2.66", "Ga 4.08 -4.69 -3.08", "Ga -3.24 1.29 -4.14", "Ga -5.88 -2.49 -4.12", "O -6.13 -0.52 -4.21", "O 1.08 -2.48 -5.74"]}, "run_times": ["the ground state of a slab in VASP, in PBEsol and then r²SCAN and then HSE06, with its answer to a field (133 atoms): 6,444 s on 16 vCPUs (AMD EPYC).", "a core hole of a slab in VASP, in PBEsol and then r²SCAN and then HSE06, 10 runs (133 atoms): 2,848 to 5,117 s each on 16 vCPUs (AMD EPYC, Intel Xeon)."]}